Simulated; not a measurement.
{"formula": "BiThTe", "space_group": "P4/nmm", "property": "orbital make-up of the electronic states", "method": {"name": "r²SCAN+rVV10, with Löwdin's projections of the states", "program": "our DFT code", "known_error": "In our tests on 61 crystals, our DFT code and VASP agreed within 0.05 eV on a centre and 1 point on a share nine times in ten, but another choice of orbitals often changes a share by 10 to 60% of itself, and typically moves a centre by 0.1 eV, or by 0.3 for an early metal's d and 0.7 for a metal's p."}, "notes": ["Our DFT code projects the states on free atoms' orbitals, made orthogonal by Löwdin's method, and our own script averages over energy, so counts and shares are approximate.", "A shell's centre is the mean energy of the middle 80% of its filled states, over all its element's atoms, and its marks are the means around their 10% and 90% points. Its count includes its share of the bonds, so a formally empty shell has one too.", "Energies are from the Fermi level, and states are counted down to −12 eV, or −17 for Bi 6s, Bi 6p, Th 6d, Te 5s and Te 5p. A shell may have gaps between its marks, so its centre is a mean and needn't be a level. Weight in a distant band can pull a mark far out, and the centre too.", "Densities of states are of both spins, and are converged to about 5%, except beside narrow peaks and in dips. Those at the Fermi level are averaged over about 0.1 eV, so beside a steep edge they take in its tail.", "The rest of the states lies in shells that aren't named, such as most elements' outer s, or in no orbital, as between the atoms. Most metals' empty p shells aren't projected on, so their neighbours' counts and shares take in part of that weight.", "The d shell of Th is wide enough to take in part of the neighbours' states, so its weight in the filled states and at the Fermi level can be too high.", "The f shell of Th is empty in the free atom, so its count is mixed in from other states, and its weight in the filled states and at the Fermi level depends much on the projection.", "These states are calculated without spin–orbit coupling, which would split Bi 6p, Te 5p, Th 5f and Th 6d."], "values": {"filled_shells": {"Bi 6s": {"electrons_per_atom": 1.7, "centre_eV": -11.39, "lower_mark_eV": -13.0, "upper_mark_eV": -6.9}, "Bi 6p": {"electrons_per_atom": 3.2, "centre_eV": -3.29, "lower_mark_eV": -6.7, "upper_mark_eV": -1.3}, "Th 6d": {"electrons_per_atom": 2.6, "centre_eV": null, "lower_mark_eV": null, "upper_mark_eV": -1.0}, "Th 5f": {"electrons_per_atom": 0.6, "centre_eV": -2.1, "lower_mark_eV": -4.4, "upper_mark_eV": -0.2}, "Te 5s": {"electrons_per_atom": 1.7, "centre_eV": -12.28, "lower_mark_eV": -12.7, "upper_mark_eV": -11.7}, "Te 5p": {"electrons_per_atom": 4.4, "centre_eV": -4.03, "lower_mark_eV": -5.4, "upper_mark_eV": -2.5}}, "states_at_the_fermi_level_per_eV_per_atom": 0.48, "mean_states_per_eV_per_atom_in_ranges_from_the_fermi_level": {"−1.5 to 0 eV": 0.24, "−0.3 to 0 eV": 0.34, "0 to 0.3 eV": 0.58, "0 to 1.5 eV": 2.91}, "shares_at_the_fermi_level_percent": {"Th 6d": 37, "Th 5f": 34, "Bi 6p": 17, "Te 5p": 3, "Bi 6s": 2, "the rest": 6}, "states_at_the_fermi_level_per_eV_per_atom_of_its_element": {"Bi 6s": 0.029, "Bi 6p": 0.25, "Th 6d": 0.54, "Th 5f": 0.49, "Te 5s": 0.007, "Te 5p": 0.041}}, "structure": {"origin_choice": 2, "cell": {"a": 4.504, "c": 9.191}, "sites": [["Bi", "2a", 0.75, 0.25, 0], ["Th", "2c", 0.25, 0.25, 0.274], ["Te", "2c", 0.25, 0.25, 0.6317]], "relaxed_in": "r²SCAN+rVV10", "starting_structure": "a calculated one from the Materials Project"}, "ground_state": {"method": "r²SCAN+rVV10", "program": "our DFT code", "energy_above_hull_meV_per_atom": 0, "magnetic_order": "none"}, "notes_on_the_results": {"notes": ["Part of Th 6d lies far down, among the s bands, which pull its lower mark down to −10.0 eV, and can pull its centre too, which comes out at −3.84 eV, so neither is given as a value.", "Within 1.5 eV of the Fermi level the density of states, per eV and atom and averaged over about 0.1 eV, is highest (6.98) at +1.35 eV. Within 1.5 eV of the Fermi level it is lowest (0.11) at −1.40 eV."]}, "run_times": {"this_property": ["Our DFT code, r²SCAN+rVV10 single point with density of states (6 atoms, 256 k-points, 1,575-point k-mesh for the density of states): 12 s on 16 vCPUs (AMD EPYC)."]}}